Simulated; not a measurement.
{"formula": "Tl2Fe(SO4)2·6H2O", "space_group": "P2_1/c", "property": "Bader charges", "method": {"name": "r²SCAN+U (U = 2.5 eV on Fe), with Bader's analysis of the density", "program": "our DFT code", "known_error": "In our tests on over 100 crystals, our DFT code's and VASP's mean charges of an element differed by 0.01 e in the median, and by about 0.3 e at most, in perchlorates, where our DFT code's match a calculation with all the electrons."}, "notes": ["Sites are numbered by element in the order of the structure's list, and are given only where an element's atoms differ by 0.05 e or more.", "A Bader charge is not an oxidation state: in a salt it's usually smaller, and in an alloy it also counts how the atoms share the space.", "Our own script averages the atoms' charges, and gives any maximum of the density on a bond between two like atoms of a non-metal or metalloid to those atoms.", "The values leave out spin–orbit coupling.", "The remaining notes are on the crystal's structure and ground state.", "In our tests on oxides, the gap in r²SCAN with a U missed measured ones by 0.5 eV on average, and was about as often too wide as too narrow.", "With spin–orbit coupling a gap in r²SCAN+U is usually too narrow, so it needn't be nearer the real one than the gap without.", "r²SCAN+U can choose the wrong magnetic order, or give one to a crystal that really has none."], "caution": "The crystal's structure or ground state is in some doubt; see the notes after the results.", "values": {"mean_charges_e": {"Tl": 0.86, "Fe": 1.55, "H": 0.64, "S": 4.06, "O": -1.36}, "charges_of_unlike_sites_e": {"O1": -1.28, "O2": -1.43, "O3": -1.27, "O4": -1.43, "O5": -1.28, "O6": -1.42, "O7": -1.43}, "mean_basin_volumes_Å3": {"Tl": 31.1, "Fe": 9.9, "H": 1.7, "S": 3.6, "O": 17.1}}, "structure": {"cell": {"a": 6.247, "b": 12.364, "c": 9.183, "beta": 105.56}, "sites": [["Tl", "4e", 0.3465, 0.15, 0.6324], ["Fe", "2a", 0, 0, 0], ["H", "4e", 0.0089, 0.6904, 0.6515], ["H", "4e", 0.0759, 0.5997, 0.7759], ["H", "4e", 0.0992, 0.1264, 0.2523], ["H", "4e", 0.3264, 0.0957, 0.2184], ["H", "4e", 0.3255, 0.6463, 0.5258], ["H", "4e", 0.3386, 0.5625, 0.4008], ["S", "4e", 0.2661, 0.6341, 0.0928], ["O", "4e", 0.0197, 0.115, 0.8261], ["O", "4e", 0.0521, 0.673, 0.1159], ["O", "4e", 0.1714, 0.116, 0.1712], ["O", "4e", 0.226, 0.5671, 0.955], ["O", "4e", 0.3002, 0.5697, 0.4972], ["O", "4e", 0.3857, 0.5671, 0.2245], ["O", "4e", 0.4084, 0.7282, 0.0814]], "relaxed_in": "r²SCAN+U (U = 2.5 eV on Fe)", "starting_structure": "a calculated one from the Materials Project"}, "ground_state": {"method": "r²SCAN+U", "program": "our DFT code", "energy_above_hull_meV_per_atom": 0, "magnetic_order": "ferromagnetic", "kind_of_order_is_decided_in_this_method": false}, "notes_on_the_results": {"notes": ["The remaining notes are on the crystal's structure and ground state.", "The magnetic order is undecided, since the lowest states are too close to rank with confidence.", "The ground state's band edges weren't searched for again with spin–orbit coupling, so its gap with that may be too wide."]}, "run_times": {"this_property": ["Our DFT code, r²SCAN+U single point with Bader charges (62 atoms, 63 k-points, spin-polarised): 1.8 min on 16 vCPUs (AMD EPYC)."]}}